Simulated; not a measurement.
{"formula": "Fr2AgAs", "space_group": "Cmcm", "property": "refractive index and optical absorption", "method": {"name": "r²SCAN+rVV10 by independent particles, moved to HSE06's gap, without excitons, local fields, phonons or spin–orbit coupling", "program": "dft", "known_error": "In our tests on 54 crystals with direct gaps over 1.2 eV, it missed the refractive index measured below the gap by 3% on average, while Abbe numbers were about a quarter too high, and absorption near the edge was often only half the measured."}, "notes": ["The onsets share the error of HSE06's gap. In our tests on 80 compounds of Cu or Ag, HSE06 missed the measured gap by 0.35 eV on average, and was usually too narrow.", "The remaining notes are on the crystal's structure and ground state.", "Nearly all the compounds of Fr from which the hull is built are copies of like elements' compounds, so a missing competing phase is likelier than usual."], "caution": "Some of these results are doubtful; see the notes after them.", "values": {"refractive_index_at_long_wavelengths": 2.7, "electronic_permittivity": 7.28, "refractive_index_at_589_nm": 3.45, "refractive_index_at_589_nm_by_polarisation": {"along a": 3.02, "along b": 3.5, "along c": 3.81}, "birefringence_at_long_wavelengths": 0.262, "birefringence_at_589_nm": 0.792, "abbe_number": null, "onset_of_direct_absorption_at_1_per_μm_eV": 1.75, "onset_above_band_gap_eV": 0.49, "onset_of_direct_absorption_at_10_per_μm_eV": 2.08, "direct_absorption_at_589_nm_per_μm": 11, "efficiency_of_an_ideal_solar_cell_0.5_μm_thick_by_direct_absorption_percent": 21.3}, "structure": {"cell": {"a": 11.349, "b": 8.088, "c": 6.539}, "sites": [["Fr", "8g", 0.1709, 0.3501, 0.25], ["Ag", "4a", 0, 0, 0], ["As", "4c", 0, 0.7606, 0.25]], "relaxed_in": "r²SCAN+rVV10", "starting_structure": "a guess, made by putting other elements into another crystal's structure, with its cell estimated from like compounds, by learned potentials and a fit to DFT's volumes"}, "ground_state": {"method": "r²SCAN+rVV10", "program": "dft", "energy_above_hull_meV_per_atom": 0, "magnetic_order": "none"}, "notes_on_the_results": {"notes": ["Every transition is moved up by 0.24 eV, which makes the least direct gap 1.26 eV, as in HSE06. That is also its band gap.", "The transition across r²SCAN+rVV10's least direct gap, at Γ, is forbidden or nearly so: its Kane energy 2|p|²/m is under 0.01 eV. The first transition at that point whose mean Kane energy is 1 eV or more lies 0.86 eV higher.", "Direct absorption that is under 1 per μm, but can still matter in a thick piece, begins at the least direct gap of 1.26 eV.", "Some polarisation reaches 1 per μm at 1.49 eV, and at 2.00 eV all of them do, a spread of 0.51 eV. By axis, it is first reached at 1.49 eV along a, 1.75 eV along b and 2.00 eV along c.", "Up to 8 eV, the mean ε₂, smoothed by 0.1 eV, has a peak of 10 at 3.2 eV.", "Light of 589 nm lies above the direct gap, so the index there is the real part of a complex one, which we haven't tested and which can change fast with the wavelength. The mean index rises by 0.1243 from 656 to 486 nm, for an Abbe number of 19.7, which doesn't count, since the crystal absorbs at or near those wavelengths.", "Sunlight (AM1.5G) offers 37.3 mA/cm² above the band gap of 1.26 eV, of which a film 500 nm thick on a mirror, with no reflection at its front, absorbs 24.3. With only the radiative loss of a perfect absorber with that gap, a film's efficiency would be 21.3%.", "The remaining notes are on the crystal's structure and ground state.", "At its size, the gap in r²SCAN+rVV10 is typically 20 to 40% too narrow, by our tests, and can be under half the real one."]}, "run_times": {"this_property": ["HSE06 single point with band energies (8 atoms, 60 k-points, bands at 3 k-points): 22 s on 32 vCPUs (Intel Xeon).", "r²SCAN+rVV10 single point with independent-particle optics, 2 runs (8 atoms, 72 k-points): 40 s (1 k-point for the optics, 15 empty bands) and 8.9 min (51 empty bands, k·p interpolation between the k-points) on 4 vCPUs (Intel Xeon).", "Together these used 50 vCPU-minutes."]}}